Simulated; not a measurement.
{"material": "amorphous Zr₀.₈Dy₀.₂O₁.₉ on InGaAs₂", "family": "amorphous insulators on silicon, germanium and other cubic channels", "design": {"channel": "InGaAs2", "host": "Zr", "guest": "Dy", "share": 0.2, "nitrogen": 0}, "what": "one cell of amorphous Zr₀.₈Dy₀.₂O₁.₉", "formula": "Dy6Zr24O57", "method": "Quenched from the melt with the learned potential PET-MAD, which also gave the vibrations, and relaxed with its cell in r²SCAN (our DFT code). The gap with vibrations is from one snapshot, so its difference from the gap at rest is noisy. A gap is at Γ. It passes over one filled level for every 20 anions, and up to as many empty ones that are spread over fewer than ten atoms. The optical permittivity is from r²SCAN in VASP.", "check_against_measurements": {"summary": "This method failed its check, against internal photoemission from one group on 12 channels and photoemission from seven groups on silicon. Between channels, a change in the insulator's conduction edge over the channel's valence edge was 0.68 eV off (root mean square), where 0.5 was allowed and predicting no change gives 0.70. A change of insulator was 0.69 eV off for electrons, against 0.64, and 0.87 for holes, against 0.92. Without silica, both were about twice as far off as predicting no change. Against internal photoemission, the conduction edges of insulators other than silica lay 0.5 eV too low on silicon, on average, and 0.5 eV too high on germanium. Barriers for holes were 0.7 eV too high on average, and Al₂O₃'s and HfO₂'s on silicon 0.9 to 2.3 eV too high. Nine of the alloy channels weren't compared, SiGe among them. The channel's gap, which the barrier for electrons subtracts, is unchecked, as are the density, the permittivity and the bonds.", "properties": {}}, "known_limit": "Where our DFT code holds a lanthanide's 4f shell in the core, it uses pslibrary's PAW files with an added f projector. That projector was set by agreement with VASP, so a repeat in VASP isn't wholly independent.", "caveats": ["The learned potential treated Dy as Y. DFT has Dy with its 4f shell in the core, so the edges leave out any 4f levels.", "By our own rule, a cell is partly crystallised if its cations' strongest Bragg peak is over half a perfect crystal's. Glassy ones have 0.15 to 0.4 of it, and some lie between.", "The hybrid's gaps of these glasses can miss those of real films by about 2 eV either way. Silica's is 9.9 eV against a measured 8.9 (Afanas'ev and Stesmans, 2000)."], "quench_ps": 14.1, "partly_crystallised": true, "density_g_cm3": 6.022, "optical_permittivity_zz": 4.469, "gap_ev": {"r2scan": 4.476, "hse06": 5.575, "dielectric_dependent_pbe0": 6.09, "dielectric_dependent_pbe0_with_vibrations": 5.79}, "cations": {"Dy": {"anions_around": 7.333, "median_bond_angstrom": 2.308}, "Zr": {"anions_around": 6.5, "median_bond_angstrom": 2.137}}, "largest_force_left_ev_angstrom": 0.042, "structure_from_learned_potential": {"lattice_angstrom": [[10.379, 0.0, 0.0], [0.0, 10.379, 0.0], [0.0, 0.0, 10.379]], "sites_fractional": [["O", 0.5303, 0.2671, 0.0055], ["O", 0.8283, 0.9981, 0.7609], ["Zr", 0.1958, 0.8679, 0.4031], ["O", 0.0557, 0.226, 0.5286], ["Zr", 0.6945, 0.8535, 0.4223], ["O", 0.2702, 0.1922, 0.0267], ["Zr", 0.4166, 0.1143, 0.9084], ["O", 0.7898, 0.4627, 0.3189], ["O", 0.1072, 0.9596, 0.7448], ["Zr", 0.6778, 0.3802, 0.9062], ["O", 0.7965, 0.2578, 0.7733], ["O", 0.0526, 0.9733, 0.5058], ["Zr", 0.644, 0.3261, 0.3762], ["O", 0.2535, 0.9146, 0.073], ["Dy", 0.3995, 0.8324, 0.669], ["O", 0.5935, 0.7464, 0.1021], ["O", 0.7664, 0.5512, 0.8211], ["O", 0.2731, 0.7094, 0.808], ["O", 0.3033, 0.9813, 0.555], ["O", 0.3419, 0.662, 0.1199], ["O", 0.3127, 0.2258, 0.5081], ["O", 0.8279, 0.7454, 0.2573], ["O", 0.0578, 0.7252, 0.0334], ["O", 0.5414, 0.4313, 0.5013], ["O", 0.0438, 0.4871, 0.2799], ["Dy", 0.1837, 0.3589, 0.3968], ["Zr", 0.9355, 0.1198, 0.3958], ["Zr", 0.943, 0.8828, 0.652], ["Zr", 0.1822, 0.589, 0.6769], ["O", 0.5707, 0.7284, 0.7506], ["O", 0.5703, 0.9284, 0.5522], ["O", 0.2984, 0.4435, 0.9408], ["Dy", 0.9162, 0.3587, 0.1647], ["O", 0.823, 0.7603, 0.9547], ["O", 0.8424, 0.7549, 0.5445], ["O", 0.5723, 0.4097, 0.7481], ["Zr", 0.4215, 0.8368, 0.1511], ["Zr", 0.162, 0.5931, 0.1616], ["Zr", 0.1831, 0.1145, 0.6381], ["O", 0.1101, 0.7283, 0.3013], ["Zr", 0.9437, 0.5993, 0.9132], ["Dy", 0.4409, 0.0608, 0.4052], ["O", 0.5562, 0.4541, 0.2357], ["O", 0.8307, 0.4884, 0.5754], ["O", 0.5263, 0.2092, 0.2664], ["O", 0.0556, 0.4738, 0.0281], ["O", 0.2792, 0.4328, 0.2213], ["O", 0.5036, 0.0057, 0.0501], ["Dy", 0.6503, 0.5713, 0.6151], ["O", 0.3856, 0.8447, 0.3375], ["O", 0.7885, 0.1955, 0.2738], ["Zr", 0.1723, 0.8513, 0.8969], ["O", 0.0454, 0.4653, 0.7861], ["O", 0.0295, 0.9789, 0.99], ["Zr", 0.647, 0.1154, 0.1387], ["O", 0.343, 0.953, 0.8318], ["O", 0.2243, 0.7357, 0.552], ["O", 0.5453, 0.1448, 0.7617], ["O", 0.6206, 0.9661, 0.2804], ["O", 0.0589, 0.2257, 0.277], ["O", 0.7737, 0.2435, 0.0204], ["O", 0.024, 0.222, 0.0285], ["O", 0.3179, 0.4673, 0.6365], ["Zr", 0.1537, 0.3238, 0.9106], ["O", 0.6318, 0.6708, 0.4053], ["Zr", 0.6469, 0.6861, 0.9185], ["O", 0.0742, 0.4863, 0.5357], ["Zr", 0.7033, 0.1146, 0.6396], ["O", 0.0153, 0.7266, 0.7682], ["Zr", 0.419, 0.4183, 0.0876], ["O", 0.9855, 0.9838, 0.2478], ["O", 0.2953, 0.2236, 0.7692], ["O", 0.8121, 0.2412, 0.5206], ["O", 0.2434, 0.043, 0.3016], ["Zr", 0.9072, 0.8582, 0.1124], ["Zr", 0.1407, 0.0817, 0.1419], ["Zr", 0.9412, 0.3501, 0.6421], ["Zr", 0.6789, 0.5982, 0.2171], ["O", 0.0418, 0.2076, 0.7774], ["Dy", 0.9315, 0.6008, 0.4168], ["O", 0.5575, 0.5235, 0.9839], ["O", 0.811, 0.9982, 0.5063], ["O", 0.5696, 0.1924, 0.5179], ["O", 0.7892, 0.0015, 0.0488], ["Zr", 0.4431, 0.3148, 0.6379], ["O", 0.7982, 0.5176, 0.06], ["Zr", 0.8945, 0.1213, 0.9127]]}, "structure_after_r2scan": {"lattice_angstrom": [[10.45, 0.079, 0.101], [0.079, 10.336, 0.076], [0.101, 0.076, 10.409]], "sites_fractional": [["O", 0.519, 0.2627, 0.0155], ["O", 0.8335, 0.0039, 0.7597], ["Zr", 0.2005, 0.8657, 0.4043], ["O", 0.0534, 0.2242, 0.5287], ["Zr", 0.699, 0.8583, 0.4253], ["O", 0.2592, 0.1756, 0.0175], ["Zr", 0.4149, 0.1122, 0.9125], ["O", 0.7903, 0.4633, 0.3267], ["O", 0.1125, 0.9563, 0.7418], ["Zr", 0.6516, 0.3534, 0.8855], ["O", 0.8002, 0.2593, 0.7673], ["O", 0.0519, 0.9695, 0.502], ["Zr", 0.6443, 0.3266, 0.3769], ["O", 0.2481, 0.9056, 0.0729], ["Dy", 0.4014, 0.8272, 0.6709], ["O", 0.5922, 0.7398, 0.1001], ["O", 0.7717, 0.5337, 0.8333], ["O", 0.2692, 0.7048, 0.8081], ["O", 0.3039, 0.9785, 0.5533], ["O", 0.3439, 0.6497, 0.1124], ["O", 0.3124, 0.2265, 0.5041], ["O", 0.8265, 0.7572, 0.2639], ["O", 0.0547, 0.7253, 0.0342], ["O", 0.5395, 0.4345, 0.4962], ["O", 0.0394, 0.4875, 0.2776], ["Dy", 0.1784, 0.3563, 0.3941], ["Zr", 0.9344, 0.1202, 0.3936], ["Zr", 0.9448, 0.8827, 0.6534], ["Zr", 0.1784, 0.5914, 0.6754], ["O", 0.573, 0.7219, 0.7538], ["O", 0.5652, 0.9232, 0.551], ["O", 0.3052, 0.4269, 0.9432], ["Dy", 0.9117, 0.3635, 0.1638], ["O", 0.8228, 0.7656, 0.9433], ["O", 0.8446, 0.7582, 0.548], ["O", 0.5598, 0.4242, 0.7362], ["Zr", 0.4182, 0.8312, 0.1436], ["Zr", 0.1579, 0.594, 0.1621], ["Zr", 0.1849, 0.1148, 0.6368], ["O", 0.1152, 0.7259, 0.3053], ["Zr", 0.9424, 0.5965, 0.9147], ["Dy", 0.4424, 0.0592, 0.4045], ["O", 0.5634, 0.4578, 0.2346], ["O", 0.8322, 0.4931, 0.58], ["O", 0.5261, 0.2125, 0.2717], ["O", 0.0594, 0.4718, 0.0271], ["O", 0.2773, 0.4343, 0.2241], ["O", 0.5003, 0.0045, 0.0569], ["Dy", 0.6487, 0.5753, 0.6096], ["O", 0.3888, 0.8438, 0.3286], ["O", 0.7879, 0.1975, 0.2711], ["Zr", 0.1717, 0.8496, 0.8969], ["O", 0.0471, 0.4636, 0.7856], ["O", 0.0261, 0.9779, 0.987], ["Zr", 0.6445, 0.1195, 0.141], ["O", 0.351, 0.9478, 0.8345], ["O", 0.2342, 0.7337, 0.5512], ["O", 0.562, 0.1688, 0.7821], ["O", 0.6267, 0.973, 0.285], ["O", 0.0568, 0.2269, 0.2758], ["O", 0.7696, 0.2516, 0.0169], ["O", 0.0188, 0.2225, 0.0304], ["O", 0.3108, 0.4652, 0.6362], ["Zr", 0.1539, 0.3223, 0.9119], ["O", 0.6363, 0.6748, 0.4117], ["Zr", 0.6538, 0.6755, 0.9185], ["O", 0.0738, 0.4886, 0.5334], ["Zr", 0.7103, 0.1234, 0.6406], ["O", 0.0159, 0.7246, 0.7658], ["Zr", 0.4221, 0.4332, 0.0937], ["O", 0.9789, 0.9852, 0.2429], ["O", 0.3006, 0.2156, 0.7634], ["O", 0.8118, 0.2474, 0.5177], ["O", 0.2413, 0.0413, 0.2997], ["Zr", 0.9003, 0.8577, 0.106], ["Zr", 0.1344, 0.0769, 0.143], ["Zr", 0.944, 0.3541, 0.6431], ["Zr", 0.6852, 0.6046, 0.2249], ["O", 0.0461, 0.2076, 0.7791], ["Dy", 0.9302, 0.6028, 0.4178], ["O", 0.5682, 0.5107, 0.981], ["O", 0.8095, 0.0028, 0.5084], ["O", 0.5683, 0.1896, 0.5236], ["O", 0.7863, 0.0059, 0.0462], ["Zr", 0.4379, 0.3184, 0.6323], ["O", 0.8154, 0.5511, 0.0809], ["Zr", 0.8956, 0.1252, 0.9138]]}, "run_times": ["r²SCAN and HSE06 on the channel's crystal in our DFT code (8 atoms): 279 s on 16 vCPUs (AMD EPYC).", "melt, quench and vibrations of the glass with PET-MAD, 6 runs (87 atoms): 857 to 2,019 s each on 4 vCPUs (AMD EPYC, Intel Xeon).", "r²SCAN relaxation of the glass in our DFT code, 6 runs (87 atoms): 115 to 360 s each on 16 vCPUs (AMD EPYC, Intel Xeon).", "levels of the glass in our DFT code, once with HSE06 and twice with dielectric-dependent PBE0, 6 runs (87 atoms): 137 to 393 s each on 16 vCPUs (AMD EPYC, Intel Xeon).", "melt and quench of the insulator on the channel with PET-MAD, 10 runs (245 atoms): 745 to 2,674 s each on 16 vCPUs (AMD EPYC, Intel Xeon).", "r²SCAN relaxation of the stack in our DFT code, 10 runs (245 atoms): 249 to 800 s each on 16 vCPUs (AMD EPYC, Intel Xeon)."]}